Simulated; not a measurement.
{"formula": "LaCu3P2", "space_group": "C2/m", "property": "Bader charges", "method": {"name": "r²SCAN, with Bader's analysis of the density", "program": "our DFT code", "known_error": "In our tests on over 100 crystals, our DFT code's and VASP's mean charges of an element differed by 0.01 e in the median, and by about 0.3 e at most, in perchlorates, where our DFT code's match a calculation with all the electrons."}, "notes": ["A Bader charge is not an oxidation state: in a salt it's usually smaller, and in an alloy it also counts how the atoms share the space.", "Our own script averages the atoms' charges, and gives any maximum of the density on a bond between two like atoms of a non-metal or metalloid to those atoms.", "Electrons between the atoms, as in an electride, count as an atom's unless the density has a maximum there."], "caution": "The crystal's structure or ground state is in some doubt; see the notes after the results.", "structure": {"cell": {"a": 14.881, "b": 3.948, "c": 7.482, "beta": 116.28}, "sites": [["La", "4i", 0.1359, 0, 0.0417], ["Cu", "4i", 0.0627, 0, 0.4036], ["Cu", "4i", 0.3105, 0, 0.5637], ["Cu", "4i", 0.3986, 0, 0.3503], ["P", "4i", 0.2043, 0, 0.7103], ["P", "4i", 0.4836, 0, 0.7718]], "relaxed_in": "r²SCAN", "starting_structure": "a calculated one from the Alexandria database"}, "values": {"mean_charges_e": {"La": 1.63, "Cu": 0.16, "P": -1.06}, "mean_basin_volumes_Å3": {"La": 21.2, "Cu": 12.4, "P": 20.1}}, "ground_state": {"method": "r²SCAN", "program": "our DFT code", "energy_above_hull_meV_per_atom": 4, "magnetic_order": "none"}, "notes_on_the_results": {"notes": ["The remaining notes are on the crystal's structure and ground state.", "The ground state's bands, in r²SCAN, touch or overlap only slightly, and that functional can close a real gap."]}, "run_times": {"this_property": ["Our DFT code, r²SCAN single point with Bader charges (12 atoms, 525 k-points): 29 s on 16 vCPUs (Intel Xeon)."]}}